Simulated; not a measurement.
{"formula": "TiCuBi", "space_group": "Pmma", "property": "Bader charges", "method": {"name": "r²SCAN+rVV10, with Bader's analysis of the density", "program": "our DFT code", "known_error": "In our tests on over 100 crystals, our DFT code's and VASP's mean charges of an element differed by 0.01 e in the median, and by about 0.3 e at most, in perchlorates, where our DFT code's match a calculation with all the electrons."}, "notes": ["A Bader charge is not an oxidation state: in a salt it's usually smaller, and in an alloy it also counts how the atoms share the space.", "Our own script averages the atoms' charges, and gives any maximum of the density on a bond between two like atoms of a non-metal or metalloid to those atoms.", "Electrons between the atoms, as in an electride, count as an atom's unless the density has a maximum there.", "The values leave out spin–orbit coupling.", "The remaining notes are on the crystal's structure and ground state.", "r²SCAN+rVV10 can give a metal moments that are too large, or that the real one lacks, and can choose the wrong order."], "caution": "The crystal's structure or ground state is in some doubt; see the notes after the results.", "values": {"mean_charges_e": {"Ti": 1.3, "Cu": -0.84, "Bi": -0.46}, "mean_basin_volumes_Å3": {"Ti": 11.8, "Cu": 15.5, "Bi": 34.8}}, "structure": {"cell": {"a": 4.051, "b": 3.087, "c": 9.932}, "sites": [["Ti", "2e", 0.25, 0, 0.1502], ["Cu", "2f", 0.25, 0.5, 0.936], ["Bi", "2f", 0.25, 0.5, 0.6669]], "relaxed_in": "r²SCAN+rVV10", "starting_structure": "a calculated one from the Alexandria database"}, "ground_state": {"method": "r²SCAN+rVV10", "program": "our DFT code", "energy_above_hull_meV_per_atom": 83, "magnetic_order": "ferromagnetic", "kind_of_order_is_decided_in_this_method": false}, "notes_on_the_results": {"notes": ["The remaining notes are on the crystal's structure and ground state.", "The magnetic order is undecided, since the lowest states are too close to rank with confidence."]}, "run_times": {"this_property": ["Our DFT code, r²SCAN+rVV10 single point with Bader charges (6 atoms, 768 k-points, spin-polarised): 55 s on 16 vCPUs (Intel Xeon)."]}}